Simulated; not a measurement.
{"material": "Hf0.25Zr0.75O2 with Mg on 3.12% of the cation sites and compensating vacancies on 1.56% of the O sites, stress-free", "wanted": "its permittivity, stiffness and piezoelectric constants", "series": ["Fluorite oxides with 1 Mg on cation sites and 1 anion vacancy, in a cell of 32 formula units, stress-free: the host changes", "Hf0.25Zr0.75O2 with 1 X on cation sites and 1 anion vacancy, in a cell of 32 formula units, stress-free: the element X changes", "Hf0.25Zr0.75O2 with n Mg on cation sites and n anion vacancies, in a cell of 32 formula units, stress-free: the number n changes"], "method": "Plane-wave PAW DFT in our DFT code, at 0 K, in a neutral periodic cell of 32 formula units, Zr24Hf7MgO63, with a smooth cutoff centred at 570 eV (510 in HSE06). Structures were searched with the learned potential PET-MAD, and relaxed on the forces of r²SCAN+rVV10. The cations are in one fixed quasi-random arrangement. Vacancies and guest anions are on the lowest sites that a search of each stress-free phase found. The search for the tetragonal phase leans against forms in which Hf and Zr lose their eighth bond, so such a form can lie lower. The cell's edges are relaxed and its angles held, but for the monoclinic one. Values in r²SCAN, PBEsol, LDA and HSE06 are each relaxed again in that functional, on its own lattice. Gaps are between the last filled and the first empty level on four k-points that include Γ, after a search for lower electronic states. Optical permittivities and Born charges are by perturbation theory, on k-points that our DFT code refines. The ions' harmonic response, the stiffness and the Berry phases are by finite differences on the k-point (¼, ¼, ¼), and in HSE06 on those four points.", "definitions": "Permittivities are relative and at fixed strain, stiffnesses are at fixed field, and piezoelectric constants are the proper ones. All are those of one domain, with no part from moving walls, hopping defects or a change of phase. Axes 1, 2 and 3 are x, y and z, which lie along or near each cell's a, b and c. In the polar phase a is the long axis, and c points along the polarisation as counted from the fluorite structure. The tetragonal phase has a cell like the fluorite's, and its fourfold axis is that of its largest shift, which is usually a. d33f is along c, with the plane across it clamped. A mean is a third of the trace. The effective polar frequency is that at which one vibration with all the Born charges' strength would give the ions' part of the permittivity. The shifts are means along axis 3, for a field or a strain along it, and linearity is tested only there. Coordinations are Hoppe's effective ones.", "known_errors": ["Mean errors of r²SCAN+rVV10 against measurements at room temperature, with marks that were set beforehand: monoclinic and polar fluorites' static permittivity, 17% on 4 values (mark 25%); bulk yttria-stabilised zirconia's static permittivity, 21% on 4 values (mark 20%) and 44% on 1 change with doping, which misses; doped tetragonal and cubic films' static permittivity, 41% on 6 values (mark 25%), which misses; yttria-stabilised zirconia's optical permittivity, 9% on 1 value (mark 10%).", "For HfO2 and its alloys alone, the sizes were off by these amounts: static permittivity −31 to +145% (8 values).", "For ZrO2 and its alloys alone, the sizes were off by these amounts: static permittivity −11 to +27% (6 values); optical permittivity +9% (1 value).", "Laboratories differ by up to about half on these permittivities. Stiffnesses, piezoelectric constants, strained films and uncompensated vacancies weren't checked against measurements.", "Against denser k-meshes, in one or two doped cells, the semilocal permittivities, stiffnesses and e33 moved by 0.2% at most, and the shears' e by under 2%, but the one k-point splits tetragonal HfO2's two equal principal values by up to 6%.", "In 16 polar cells VASP, along our DFT code's patterns of shifts, differed on average by 2.9% in the ions' part of ε33, 3.7% in e33 and 0.6% in C33.", "In 3 doped hafnias, the standard deviation between two or three quasi-random arrangements was 0 to 2% in the monoclinic phase's mean static permittivity, 1 to 5% in the polar one's, 18 to 39% in the tetragonal one's and 7 to 43% in e33.", "In 5 doped zirconias, the standard deviation between two or three quasi-random arrangements was 0 to 1% in the monoclinic phase's mean static permittivity, 1 to 10% in the polar one's, 2 to 7% in the tetragonal one's and 3 to 32% in e33."], "phases": {"polar orthorhombic (Pca2₁)": {"mean_static_permittivity": {"r²SCAN+rVV10": 24.0, "r²SCAN": 24.8, "PBEsol": 25.3, "LDA": 23.8, "HSE06": 23.7}, "static_permittivity_11_22_33": {"r²SCAN+rVV10": [20.5, 25.3, 26.2], "r²SCAN": [20.9, 26.3, 27.0], "PBEsol": [21.7, 27.2, 27.0], "LDA": [20.5, 25.4, 25.5], "HSE06": [20.1, 25.2, 25.9]}, "mean_optical_permittivity": {"r²SCAN+rVV10": 4.91, "r²SCAN": 4.88, "PBEsol": 5.34, "LDA": 5.33, "HSE06": 4.55}, "e33_C_per_m2": {"r²SCAN+rVV10": -1.42, "r²SCAN": -1.28, "PBEsol": -1.34, "LDA": -1.54, "HSE06": -1.23}, "e31_C_per_m2": {"r²SCAN+rVV10": -1.47, "r²SCAN": -1.78, "PBEsol": -1.38, "LDA": -0.99, "HSE06": -1.83}, "e32_C_per_m2": {"r²SCAN+rVV10": -1.73, "r²SCAN": -1.73, "PBEsol": -1.63, "LDA": -1.57, "HSE06": -1.64}, "e15_C_per_m2": {"r²SCAN+rVV10": -0.23, "r²SCAN": -0.29, "PBEsol": -0.23, "LDA": -0.15, "HSE06": -0.31}, "e24_C_per_m2": {"r²SCAN+rVV10": 0.69, "r²SCAN": 0.68, "PBEsol": 0.73, "LDA": 0.76, "HSE06": 0.59}, "d33_pm_per_V": {"r²SCAN+rVV10": -2.1, "r²SCAN": -1.4, "PBEsol": -2.0, "LDA": -2.9, "HSE06": -1.3}, "d31_pm_per_V": {"r²SCAN+rVV10": -2.3, "r²SCAN": -3.8, "PBEsol": -2.1, "LDA": -0.4, "HSE06": -4.2}, "d32_pm_per_V": {"r²SCAN+rVV10": -3.0, "r²SCAN": -2.8, "PBEsol": -3.0, "LDA": -2.9, "HSE06": -2.4}, "d15_pm_per_V": {"r²SCAN+rVV10": -2.8, "r²SCAN": -3.8, "PBEsol": -3.0, "LDA": -1.8, "HSE06": -4.1}, "d24_pm_per_V": {"r²SCAN+rVV10": 8.3, "r²SCAN": 8.4, "PBEsol": 9.4, "LDA": 9.3, "HSE06": 7.0}, "d33f_pm_per_V": {"r²SCAN+rVV10": -3.74, "r²SCAN": -3.35, "PBEsol": -3.64, "LDA": -4.05, "HSE06": -3.13}, "C11_C22_C33_GPa": {"r²SCAN+rVV10": [364, 382, 381], "r²SCAN": [341, 380, 383], "PBEsol": [352, 368, 368], "LDA": [387, 387, 381], "HSE06": [338, 393, 395]}, "C23_C13_C12_GPa": {"r²SCAN+rVV10": [126, 110, 142], "r²SCAN": [125, 100, 130], "PBEsol": [125, 110, 140], "LDA": [133, 127, 159], "HSE06": [128, 97, 128]}, "C44_C55_C66_GPa": {"r²SCAN+rVV10": [84, 82, 118], "r²SCAN": [82, 76, 114], "PBEsol": [78, 77, 112], "LDA": [82, 85, 121], "HSE06": [85, 75, 114]}, "Hill_bulk_and_shear_moduli_GPa": {"r²SCAN+rVV10": [209, 105], "r²SCAN": [201, 102], "PBEsol": [204, 99], "LDA": [221, 105], "HSE06": [202, 104]}, "gap_eV": {"r²SCAN+rVV10": 4.01, "r²SCAN": 4.08, "PBEsol": 3.6, "LDA": 3.57, "HSE06": 5.23}, "lattice_constants_A": {"r²SCAN+rVV10": [5.252, 5.049, 5.085], "r²SCAN": [5.269, 5.06, 5.099], "PBEsol": [5.241, 5.041, 5.075], "LDA": [5.196, 5.005, 5.034], "HSE06": [5.255, 5.05, 5.088]}, "what_explains_them_in_r²SCAN+rVV10": {"volume_per_cation_site_A3": 33.71, "density_g_per_cm3": 6.883, "by_element": {"Mg": {"coordination": 5.5, "bond_A": 2.105, "bader_charge_e": 1.77, "mean_born_charge_e": 2.27, "shift_against_O_pm_per_MV_per_cm": 1.21, "shift_against_O_pm_per_percent_of_strain": -2.09}, "Zr": {"coordination": 6.6, "bond_A": 2.141, "bader_charge_e": 2.69, "mean_born_charge_e": 5.31, "shift_against_O_pm_per_MV_per_cm": 0.91, "shift_against_O_pm_per_percent_of_strain": -1.07}, "Hf": {"coordination": 6.8, "bond_A": 2.133, "bader_charge_e": 2.73, "mean_born_charge_e": 5.25, "shift_against_O_pm_per_MV_per_cm": 0.81, "shift_against_O_pm_per_percent_of_strain": -0.98}, "O": {"coordination": 3.4, "bond_A": 2.138, "bader_charge_e": -1.36, "mean_born_charge_e": -2.64}}, "largest_shear_stress_that_the_held_shape_leaves_GPa": 0.6, "anions'_mean_polar_shift_A": 0.273, "vacancies'_and_guest_anions'_sites": [{"what": "anion vacancy", "bonded_sites": ["Mg", "Zr", "Zr"], "nearest_dopant_A": 2.0}], "effective_polar_frequency_per_cm": 304, "ions'_part_of_the_permittivity_33": {"linear": 21.4, "between fields of ±1 MV/cm": 21.4}, "with_the_ions_clamped": {"e33_C_per_m2": 0.61, "C33_GPa": 425}, "ions'_part_of_e33_C_per_m2": {"linear": -2.03, "between strains of ±0.5%": -2.04}}}, "tetragonal (P4₂/nmc)": {"mean_static_permittivity": {"r²SCAN+rVV10": 51.9, "r²SCAN": 62.7, "PBEsol": 55.9, "LDA": 41.2, "HSE06": 56.7}, "static_permittivity's_principal_values": {"r²SCAN+rVV10": [18.9, 66.0, 70.7], "r²SCAN": [18.9, 77.3, 91.9], "PBEsol": [20.3, 71.3, 76.0], "LDA": [20.6, 50.6, 52.4], "HSE06": [19.1, 74.1, 76.7]}, "mean_optical_permittivity": {"r²SCAN+rVV10": 4.96, "r²SCAN": 4.93, "PBEsol": 5.41, "LDA": 5.43, "HSE06": 4.61}, "Hill_bulk_and_shear_moduli_GPa": {"r²SCAN+rVV10": [183, 65]}, "gap_eV": {"r²SCAN+rVV10": 4.56, "r²SCAN": 4.58, "PBEsol": 4.01, "LDA": 3.94, "HSE06": 5.73}, "lattice_constants_A": {"r²SCAN+rVV10": [5.178, 5.072, 5.072], "r²SCAN": [5.205, 5.085, 5.085], "PBEsol": [5.161, 5.063, 5.063], "LDA": [5.095, 5.023, 5.023], "HSE06": [5.184, 5.072, 5.072]}, "share_of_Hf_and_Zr_with_eight_bonds_of_those_that_vacancies_allow": {"r²SCAN+rVV10": 1.0, "r²SCAN": 1.0, "PBEsol": 1.0, "LDA": 1.0, "HSE06": 1.0}, "what_explains_them_in_r²SCAN+rVV10": {"volume_per_cation_site_A3": 33.31, "density_g_per_cm3": 6.966, "by_element": {"Mg": {"coordination": 4.9, "bond_A": 2.091, "bader_charge_e": 1.77, "mean_born_charge_e": 2.31, "shift_against_O_pm_per_MV_per_cm": 4.02}, "Zr": {"coordination": 6.7, "bond_A": 2.154, "bader_charge_e": 2.7, "mean_born_charge_e": 5.39, "shift_against_O_pm_per_MV_per_cm": 2.48}, "Hf": {"coordination": 6.7, "bond_A": 2.141, "bader_charge_e": 2.74, "mean_born_charge_e": 5.3, "shift_against_O_pm_per_MV_per_cm": 2.54}, "O": {"coordination": 3.4, "bond_A": 2.15, "bader_charge_e": -1.36, "mean_born_charge_e": -2.68}}, "largest_shear_stress_that_the_held_shape_leaves_GPa": 0.2, "anions'_mean_tetragonal_shift_along_a_b_c_A": [0.25, 0.01, 0.0], "vacancies'_and_guest_anions'_sites": [{"what": "anion vacancy", "bonded_sites": ["Hf", "Mg", "Zr", "Zr"], "nearest_dopant_A": 2.1}], "effective_polar_frequency_per_cm": 196, "ions'_part_of_the_permittivity_33": {"linear": 62.1, "between fields of ±1 MV/cm": 62.2}}}, "monoclinic (P2₁/c)": {"mean_static_permittivity": {"r²SCAN+rVV10": 18.8, "r²SCAN": 19.2, "PBEsol": 19.8, "LDA": 18.7, "HSE06": 18.5}, "static_permittivity's_principal_values": {"r²SCAN+rVV10": [15.6, 19.7, 21.2], "r²SCAN": [16.0, 20.1, 21.6], "PBEsol": [16.4, 20.6, 22.4], "LDA": [15.4, 19.4, 21.2], "HSE06": [15.7, 19.2, 20.6]}, "mean_optical_permittivity": {"r²SCAN+rVV10": 4.74, "r²SCAN": 4.71, "PBEsol": 5.14, "LDA": 5.14, "HSE06": 4.39}, "Hill_bulk_and_shear_moduli_GPa": {"r²SCAN+rVV10": [181, 92]}, "gap_eV": {"r²SCAN+rVV10": 4.19, "r²SCAN": 4.22, "PBEsol": 3.67, "LDA": 3.67, "HSE06": 5.36}, "lattice_constants_A": {"r²SCAN+rVV10": [5.291, 5.128, 5.206], "r²SCAN": [5.319, 5.149, 5.205], "PBEsol": [5.292, 5.128, 5.191], "LDA": [5.236, 5.082, 5.161], "HSE06": [5.312, 5.147, 5.186]}, "what_explains_them_in_r²SCAN+rVV10": {"angles_deg": [90.0, 90.0, 99.3], "volume_per_cation_site_A3": 34.84, "density_g_per_cm3": 6.66, "by_element": {"Mg": {"coordination": 5.8, "bond_A": 2.122, "bader_charge_e": 1.77, "mean_born_charge_e": 2.28, "shift_against_O_pm_per_MV_per_cm": 0.62}, "Zr": {"coordination": 6.6, "bond_A": 2.136, "bader_charge_e": 2.68, "mean_born_charge_e": 5.24, "shift_against_O_pm_per_MV_per_cm": 0.55}, "Hf": {"coordination": 6.8, "bond_A": 2.13, "bader_charge_e": 2.72, "mean_born_charge_e": 5.19, "shift_against_O_pm_per_MV_per_cm": 0.53}, "O": {"coordination": 3.4, "bond_A": 2.136, "bader_charge_e": -1.35, "mean_born_charge_e": -2.61}}, "largest_shear_stress_that_the_held_shape_leaves_GPa": 0.4, "vacancies'_and_guest_anions'_sites": [{"what": "anion vacancy", "bonded_sites": ["Mg", "Zr", "Zr"], "nearest_dopant_A": 2.1}], "effective_polar_frequency_per_cm": 348, "ions'_part_of_the_permittivity_33": {"linear": 14.8, "between fields of ±1 MV/cm": 14.8}}}}, "changes": {"from": "Hf0.25Zr0.75O2, stress-free", "the polar phase's mean static permittivity": {"r²SCAN+rVV10": 0.1, "r²SCAN": 0.1, "PBEsol": 0.0, "LDA": 0.2, "HSE06": 0.0, "methods_agree_on_the_sign": "too close to tell"}, "the polar phase's e33, in C/m²": {"r²SCAN+rVV10": 0.17, "r²SCAN": 0.15, "PBEsol": 0.16, "LDA": 0.15, "HSE06": 0.15, "methods_agree_on_the_sign": "yes"}, "the polar phase's d33 with its plane clamped, in pm/V": {"r²SCAN+rVV10": 0.41, "r²SCAN": 0.34, "PBEsol": 0.41, "LDA": 0.4, "HSE06": 0.3, "methods_agree_on_the_sign": "yes"}, "the tetragonal phase's mean static permittivity": {"r²SCAN+rVV10": -1.6, "r²SCAN": -2.5, "PBEsol": -0.7, "LDA": -1.6, "HSE06": -0.2, "methods_agree_on_the_sign": "too close to tell"}, "the monoclinic phase's mean static permittivity": {"r²SCAN+rVV10": -0.3, "r²SCAN": -0.3, "PBEsol": -0.2, "LDA": -0.3, "HSE06": -0.2, "methods_agree_on_the_sign": "too close to tell"}}, "r²SCAN+rVV10_structure_of_the_polar_phase": {"cell_A": [[10.504, 0.0, 0.0], [0.0, 10.097, 0.0], [0.0, 0.0, 10.17]], "fractional_positions": {"Mg": "0.9699 0.9702 0.9860", "Zr": "0.9839 0.9917 0.5027; 0.0142 0.7608 0.7538; 0.9859 0.4885 0.9986; 0.9833 0.4958 0.5035; 0.0138 0.2560 0.7491; 0.0099 0.2651 0.2659; 0.7677 0.9915 0.7509; 0.7716 0.9913 0.2457; 0.7351 0.7583 0.0018; 0.7340 0.7604 0.5002; 0.7651 0.4908 0.7522; 0.7651 0.4942 0.2487; 0.7385 0.2531 0.0025; 0.4832 0.9890 0.0019; 0.4836 0.9906 0.5008; 0.4843 0.4928 0.4982; 0.5179 0.2586 0.7489; 0.5168 0.2576 0.2503; 0.2620 0.9880 0.7555; 0.2336 0.7595 0.5006; 0.2646 0.4965 0.7474; 0.2654 0.4936 0.2447; 0.2525 0.2622 0.9886; 0.2366 0.2582 0.4991", "Hf": "0.0149 0.7618 0.2490; 0.7328 0.2579 0.5001; 0.5164 0.7594 0.7502; 0.5158 0.7608 0.2512; 0.4888 0.4954 0.9977; 0.2624 0.9889 0.2521; 0.2305 0.7617 0.0021", "O": "0.8619 0.8499 0.8707; 0.8831 0.8552 0.6234; 0.8675 0.8573 0.3744; 0.8784 0.8448 0.1258; 0.9349 0.5867 0.8199; 0.8153 0.5913 0.5710; 0.9322 0.5921 0.3206; 0.8152 0.5844 0.0652; 0.8676 0.3523 0.8762; 0.8824 0.3557 0.6247; 0.8646 0.3575 0.3778; 0.8894 0.3546 0.1276; 0.9333 0.0885 0.8118; 0.8149 0.0905 0.5677; 0.9349 0.0914 0.3228; 0.8361 0.0950 0.0739; 0.6133 0.8940 0.8759; 0.6326 0.8940 0.6256; 0.6155 0.8941 0.3749; 0.6321 0.8954 0.1254; 0.6812 0.6588 0.8193; 0.5648 0.6610 0.5698; 0.6811 0.6601 0.3197; 0.5659 0.6601 0.0736; 0.6173 0.3940 0.8747; 0.6346 0.3937 0.6239; 0.6159 0.3936 0.3746; 0.6375 0.3921 0.1235; 0.6819 0.1582 0.8224; 0.5668 0.1597 0.5697; 0.6851 0.1600 0.3196; 0.5686 0.1559 0.0716; 0.3657 0.8542 0.8770; 0.3828 0.8559 0.6274; 0.3663 0.8553 0.3754; 0.3818 0.8551 0.1264; 0.4346 0.5923 0.8192; 0.3162 0.5909 0.5686; 0.4312 0.5911 0.3168; 0.3149 0.5867 0.0647; 0.3715 0.3612 0.8693; 0.3852 0.3561 0.6215; 0.3641 0.3570 0.3698; 0.3917 0.3584 0.1194; 0.4274 0.0960 0.8280; 0.3156 0.0909 0.5739; 0.4306 0.0906 0.3208; 0.3054 0.0904 0.0734; 0.1159 0.8906 0.8786; 0.1325 0.8952 0.6269; 0.1161 0.8940 0.3770; 0.1334 0.8917 0.1294; 0.1827 0.6599 0.8229; 0.0673 0.6607 0.5730; 0.1830 0.6592 0.3204; 0.0705 0.6505 0.0772; 0.1203 0.3935 0.8746; 0.1351 0.3940 0.6237; 0.1152 0.3985 0.3748; 0.1343 0.3596 0.1219; 0.1785 0.1568 0.8290; 0.0666 0.1625 0.5668; 0.1786 0.1580 0.3171"}}, "run_times": ["one phase's search with PET-MAD, and its r²SCAN+rVV10 relaxations in our DFT code, 6 runs (95 atoms): 268 to 1,332 s each on 8 vCPUs (AMD EPYC, Intel Xeon).", "r²SCAN+rVV10 relaxations and responses to fields and strains, for 3 phases, in our DFT code (95 atoms): 3,165 s on 16 vCPUs (AMD EPYC).", "the phases relaxed again in r²SCAN, in our DFT code, with steps from PET-MAD (95 atoms): 122 s on 8 vCPUs (Intel Xeon).", "r²SCAN relaxations and responses to fields and strains, for 3 phases, in our DFT code (95 atoms): 2,858 s on 16 vCPUs (Intel Xeon).", "the phases relaxed again in PBEsol, in our DFT code, with steps from PET-MAD (95 atoms): 87 s on 8 vCPUs (Intel Xeon).", "PBEsol relaxations and responses to fields and strains, for 3 phases, in our DFT code (95 atoms): 1,325 s on 16 vCPUs (AMD EPYC).", "the phases relaxed again in LDA, in our DFT code, with steps from PET-MAD (95 atoms): 380 s on 8 vCPUs (Intel Xeon).", "LDA relaxations and responses to fields and strains, for 3 phases, in our DFT code (95 atoms): 3,132 s on 16 vCPUs (Intel Xeon).", "HSE06 relaxations and responses to fields and strains, for 3 phases, in our DFT code (95 atoms): 393 s on one H100."]}